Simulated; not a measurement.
{"formula": "Sn(PO4)F", "space_group": "Pnma", "property": "spin–orbit splittings at the band edges", "method": {"name": "r²SCAN with spin–orbit coupling", "program": "dft", "known_error": "In our tests on 11 semiconductors with no atom heavier than tellurium, r²SCAN's split-off energies were typically 5% under the measured ones (in Carrier and Wei, arXiv:cond-mat/0403409), while its gaps are usually too narrow, and its spin splittings have had only one test against measurement (Sakano et al., arXiv:1205.3005)."}, "notes": ["The bands, and so the gap, were made self-consistent with spin–orbit coupling, with no atom moved.", "The crystal has an inversion, which with time reversal keeps every level twofold, so no band's spins are split.", "Coordinates of k are in the reciprocal axes of the conventional cell.", "The remaining notes are on the crystal's structure and ground state.", "The gap in r²SCAN is typically 20 to 30% too narrow, by our tests."], "values": {"r²SCAN_gap_without_the_coupling_eV": 3.78, "r²SCAN_gap_with_the_coupling_eV": 3.79, "valence_top_at": "near k = (0, 0, 0.46)", "conduction_bottom_at": "Γ", "valence_spin_splitting_meV": 0, "valence_spin_splitting_coefficient_α_eV_Å": 0, "conduction_spin_splitting_meV": 0, "conduction_spin_splitting_coefficient_α_eV_Å": 0}, "structure": {"cell": {"a": 7.731, "b": 6.4, "c": 7.254}, "sites": [["Sn", "4c", 0.1264, 0.25, 0.248], ["P", "4c", 0.3732, 0.25, 0.6285], ["O", "4c", 0.0399, 0.25, 0.9872], ["O", "4c", 0.2111, 0.25, 0.5077], ["O", "8d", 0.1284, 0.5607, 0.2575], ["F", "4c", 0.3775, 0.25, 0.1536]], "relaxed_in": "r²SCAN", "starting_structure": "a calculated one from the Materials Project"}, "ground_state": {"method": "r²SCAN", "program": "dft", "energy_above_hull_meV_per_atom": 0, "magnetic_order": "none"}, "notes_on_the_results": {"notes": ["Without the coupling, neither edge is a threefold level that lies clear of the other bands, so no split-off energy is given."]}, "run_times": {"this_property": ["r²SCAN+SOC single point with band energies (28 atoms, 36 k-points, with a search for the band edges over many further k-points): 26 s on 16 vCPUs (AMD EPYC)."]}}